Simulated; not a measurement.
{"formula": "NbNi4Rh", "space_group": "F-43m", "property": "orbital make-up of the electronic states", "method": {"name": "r²SCAN, with Löwdin's projections of the states", "program": "our DFT code", "known_error": "In our tests on 61 crystals, our DFT code and VASP agreed within 0.05 eV on a centre and 1 point on a share nine times in ten, but another choice of orbitals often changes a share by 10 to 60% of itself, and typically moves a centre by 0.1 eV, or by 0.3 for an early metal's d and 0.7 for a metal's p."}, "notes": ["Our DFT code projects the states on free atoms' orbitals, made orthogonal by Löwdin's method, and our own script averages over energy, so counts and shares are approximate.", "A shell's centre is the mean energy of the middle 80% of its filled states, over all its element's atoms, and its marks are the means around their 10% and 90% points. Its count includes its share of the bonds, so a formally empty shell has one too.", "Energies are from the Fermi level, and states are counted down to −12 eV, or −17 for Nb 4d. A shell may have gaps between its marks, so its centre is a mean and needn't be a level. Weight in a distant band can pull a mark far out, and the centre too.", "Densities of states are of both spins, and are converged to about 5%, except beside narrow peaks and in dips. Those at the Fermi level are averaged over about 0.1 eV, so beside a steep edge they take in its tail.", "The rest of the states lies in shells that aren't named, such as most elements' outer s, or in no orbital, as between the atoms. Most metals' empty p shells aren't projected on, so their neighbours' counts and shares take in part of that weight."], "caution": "The crystal's structure or ground state is in some doubt; see the notes after the results.", "structure": {"cell": {"a": 6.609}, "sites": [["Nb", "4a", 0, 0, 0], ["Ni", "16e", 0.6241, 0.6241, 0.6241], ["Rh", "4c", 0.25, 0.25, 0.25]], "relaxed_in": "r²SCAN", "starting_structure": "a calculated one from the Open Quantum Materials Database"}, "values": {"filled_shells": {"Nb 4d": {"electrons_per_atom": 4.3, "centre_eV": -2.89, "lower_mark_eV": -5.2, "upper_mark_eV": -0.7}, "Ni 3d": {"electrons_per_atom": 8.8, "centre_eV": -2.23, "lower_mark_eV": -4.2, "upper_mark_eV": -0.6}, "Rh 4d": {"electrons_per_atom": 8.3, "centre_eV": -2.64, "lower_mark_eV": -4.7, "upper_mark_eV": -0.6}}, "states_at_the_fermi_level_per_eV_per_atom": 0.61, "mean_states_per_eV_per_atom_in_ranges_from_the_fermi_level": {"−1.5 to 0 eV": 1.91, "−0.3 to 0 eV": 0.89, "0 to 0.3 eV": 0.65, "0 to 1.5 eV": 0.65}, "shares_at_the_fermi_level_percent": {"Ni 3d": 57, "Rh 4d": 19, "Nb 4d": 16, "the rest": 8}, "states_at_the_fermi_level_per_eV_per_atom_of_its_element": {"Nb 4d": 0.58, "Ni 3d": 0.52, "Rh 4d": 0.71}}, "ground_state": {"method": "r²SCAN", "program": "our DFT code", "energy_above_hull_meV_per_atom": 0, "magnetic_order": "ferromagnetic"}, "notes_on_the_results": {"notes": ["Within 1.5 eV of the Fermi level the density of states, per eV and atom and averaged over about 0.1 eV, is highest (2.51) at −0.90 eV. It stays above half of that from −1.83 to −0.28 eV, which reaches beyond those 1.5 eV. Within 1.5 eV of the Fermi level it is lowest (0.48) at +0.75 eV.", "The remaining notes are on the crystal's structure and ground state.", "DFT often gives a metal weak moments that the real one lacks, so this one's may not be real.", "The ground state leaves out spin–orbit coupling, which is strong on Rh, and can change or remove the moments, and with them the order and any gap."]}, "run_times": {"this_property": ["Our DFT code, r²SCAN single point with density of states (6 atoms, 9×9×9 k-mesh, 17×17×17 k-mesh for the density of states, spin-polarised): 69 s on 4 vCPUs (AMD EPYC)."]}}